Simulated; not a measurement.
{"formula": "LiCaInN2", "space_group": "P2_1/c", "property": "orbital make-up of the electronic states", "method": {"name": "r²SCAN, with Löwdin's projections of the states", "program": "our DFT code", "known_error": "In our tests on 61 crystals, our DFT code and VASP agreed within 0.05 eV on a centre and 1 point on a share nine times in ten, but another choice of orbitals often changes a share by 10 to 60% of itself, and typically moves a centre by 0.1 eV, or by 0.3 for an early metal's d and 0.7 for a metal's p."}, "notes": ["Our DFT code projects the states on free atoms' orbitals, made orthogonal by Löwdin's method, and our own script averages over energy, so counts and shares are approximate.", "A shell's centre is the mean energy of the middle 80% of its filled states, over all its element's atoms, and its marks are the means around their 10% and 90% points. Its count includes its share of the bonds, so a formally empty shell has one too.", "What a shell has below the lowest energy that is counted, as in the 2s bands of N, O and F, is left out, so its count can be short.", "Energies are from the valence-band top, and states are counted down to −12 eV, or −17 for In 5s. A shell may have gaps between its marks, so its centre is a mean and needn't be a level. Weight in a distant band can pull a mark far out, and the centre too.", "The shares of the highest filled and the lowest empty state are means over any states that are degenerate with them. Those within 0.3 eV can differ, since a flatter band nearby can outweigh that state.", "The empty d shell of Ca is projected on for the shares, and not for the counts.", "The d shell of Ca is wide enough to take in part of the neighbours' states, so its weight in the filled states can be too high.", "These states are calculated without spin–orbit coupling, which would split In 5p.", "The remaining notes are on the crystal's structure and ground state.", "The gap in r²SCAN is typically 20 to 30% too narrow, by our tests."], "caution": "Some of these results are doubtful; see the notes after them.", "values": {"filled_shells": {"In 5s": {"electrons_per_atom": 0.8, "centre_eV": -5.96, "lower_mark_eV": -13.7, "upper_mark_eV": -3.7}, "In 5p": {"electrons_per_atom": 1.2, "centre_eV": -3.07, "lower_mark_eV": -9.4, "upper_mark_eV": -1.4}, "N 2p": {"electrons_per_atom": 4.5, "centre_eV": -1.68, "lower_mark_eV": -4.0, "upper_mark_eV": -0.6}}, "shares_within_0.3_eV_of_the_valence_band_top_percent": {"N 2p": 93, "Ca 3d": 2, "In 5p": 1, "the rest": 4}, "shares_within_0.3_eV_of_the_conduction_band_bottom_percent": {"N 2p": 25, "In 5s": 13, "Ca 3d": 2, "In 5p": 1, "the rest": 59}, "shares_of_the_highest_filled_state_percent": {"N 2p": 95, "the rest": 4}, "shares_of_the_lowest_empty_state_percent": {"N 2p": 18, "In 5s": 13, "Ca 3d": 2, "In 5p": 1, "the rest": 67}}, "structure": {"cell": {"a": 6.116, "b": 7.158, "c": 6.159, "beta": 90.2}, "sites": [["Li", "4e", 0.1632, 0.1027, 0.414], ["Ca", "4e", 0.4756, 0.1298, 0.748], ["In", "4e", 0.1249, 0.6459, 0.4087], ["N", "4e", 0.2366, 0.1201, 0.0783], ["N", "4e", 0.2678, 0.6242, 0.0844]], "relaxed_in": "r²SCAN", "starting_structure": "a calculated one from the Open Quantum Materials Database"}, "ground_state": {"method": "r²SCAN", "program": "our DFT code", "energy_above_hull_meV_per_atom": 1, "magnetic_order": "none"}, "notes_on_the_results": {"notes": ["The rest of the states lies in shells that aren't named, such as most elements' outer s, or in no orbital, as between the atoms. At the conduction-band bottom it is so large that the named shells are a poor description. Most metals' empty p shells aren't projected on, so their neighbours' counts and shares take in part of that weight."]}, "run_times": {"this_property": ["Our DFT code, r²SCAN single point with density of states, 2 runs (20 atoms, 4×4×4 k-mesh, 648-point k-mesh for the density of states): 27 to 49 s each on 16 vCPUs.", "Of these, the runs added for the analysis of the shells (methods run: r²SCAN) used 13 vCPU-minutes.", "Of these, the runs added for the analysis of the band edges (methods run: r²SCAN) used 7.2 vCPU-minutes.", "A calculation may also rest on runs that weren't added for it."]}}